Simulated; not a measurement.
{"formula": "Rb3K4AgBr8", "space_group": "C2/m", "property": "electric field gradients and quadrupole couplings", "method": {"name": "r²SCAN+rVV10", "program": "dft", "known_error": "In our tests on 74 crystals, 83 quadrupole couplings of various elements lay typically 10% from the measured ones, and within 25% four times in five, though small ones can be far off."}, "notes": ["The gradients are for atoms at rest. Vzz is the tensor's principal value of largest size. A coupling is the size of eQVzz/h, for the isotope's tabulated quadrupole moment Q (Stone, IAEA, INDC(NDS)-0833, 2021). A site's number counts its element's sites in the structure's order.", "The remaining notes are on the crystal's structure and ground state.", "r²SCAN+rVV10 puts Cu's and Ag's filled d levels too high, so such a compound's gap is typically 1 to 2 eV too narrow, and can close."], "caution": "Some of these results are doubtful; see the notes after them.", "structure": {"cell": {"a": 16.053, "b": 9.276, "c": 9.232, "beta": 124.9}, "sites": [["Rb", "2a", 0, 0, 0], ["Rb", "4e", 0.25, 0.25, 0], ["K", "2c", 0, 0, 0.5], ["K", "2d", 0, 0.5, 0.5], ["K", "4f", 0.25, 0.25, 0.5], ["Ag", "2b", 0, 0.5, 0], ["Br", "4i", 0.2508, 0, 0.742], ["Br", "4i", 0.2547, 0, 0.2641], ["Br", "8j", 0.0042, 0.2765, 0.2359]], "relaxed_in": "r²SCAN+rVV10", "starting_structure": "a calculated one from the Alexandria database"}, "values": {"sites": {"Rb1": {"Vzz_1e21_V_per_m2": 2.33, "asymmetry": 0.89, "isotope": "87Rb", "quadrupole_coupling_size_MHz": 7.51, "highest_NQR_line_MHz": 4.22}, "Rb2": {"Vzz_1e21_V_per_m2": 1.58, "asymmetry": 0.55, "isotope": "87Rb", "quadrupole_coupling_size_MHz": 5.1, "highest_NQR_line_MHz": 2.67}, "K1": {"Vzz_1e21_V_per_m2": -1.42, "asymmetry": 0.2, "isotope": "39K", "quadrupole_coupling_size_MHz": 2.07, "highest_NQR_line_MHz": 1.04}, "K2": {"Vzz_1e21_V_per_m2": -0.85, "asymmetry": 0.97, "isotope": "39K", "quadrupole_coupling_size_MHz": 1.24, "highest_NQR_line_MHz": 0.709}, "K3": {"Vzz_1e21_V_per_m2": -0.61, "asymmetry": 0.97, "isotope": "39K", "quadrupole_coupling_size_MHz": 0.884, "highest_NQR_line_MHz": 0.507}, "Ag": {"Vzz_1e21_V_per_m2": 4.42, "asymmetry": 0.12}, "Br1": {"Vzz_1e21_V_per_m2": 5.97, "asymmetry": 0.04, "Vzz_axis": "along its bonds to Ag and K", "isotope": "79Br", "quadrupole_coupling_size_MHz": 44.5, "highest_NQR_line_MHz": 22.3}, "Br2": {"Vzz_1e21_V_per_m2": -0.44, "asymmetry": 0.95, "Vzz_axis": "at 47° to its shortest bond (to K)", "isotope": "79Br", "quadrupole_coupling_size_MHz": 3.26, "highest_NQR_line_MHz": 1.86}, "Br3": {"Vzz_1e21_V_per_m2": 10.6, "asymmetry": 0.05, "Vzz_axis": "towards a neighbouring Ag", "isotope": "79Br", "quadrupole_coupling_size_MHz": 79.3, "highest_NQR_line_MHz": 39.7}}}, "ground_state": {"method": "r²SCAN+rVV10", "program": "dft", "energy_above_hull_meV_per_atom": 44, "magnetic_order": "none"}, "notes_on_the_results": {"notes": ["By Löwdin's projections, Br1's p orbital along the axis of Vzz holds 1.91 electrons, and the two across it 1.93 each on average; Br2's p orbital along the axis of Vzz holds 1.93 electrons, and the two across it 1.93 each on average; Br3's p orbital along the axis of Vzz holds 1.88 electrons, and the two across it 1.93 each on average. These counts move charge from anions to cations, so they compare only between sites with like neighbours, and to about 0.03 electron. In our tests an imbalance of under 0.2 electron followed the gradient poorly.", "Where the asymmetry is near 1, Vzz's sign and axis say little."]}, "run_times": {"this_property": ["r²SCAN+rVV10 single point with electric field gradients (16 atoms, 4×4×4 k-mesh): 20 s on 16 vCPUs (Intel Xeon).", "r²SCAN+rVV10 single point (16 atoms, 4×4×4 k-mesh): 16 s on 16 vCPUs (Intel Xeon).", "Together these used 9.6 vCPU-minutes."]}}